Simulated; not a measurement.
{"formula": "InTaS2", "space_group": "P-6m2", "property": "Raman spectrum", "method": {"name": "harmonic modes at Γ, from force constants by perturbation theory in r²SCAN", "program": "The DFT code, with our own scripts for the modes and their symmetries", "known_error": "In our tests on 8 metals, half of 23 measured Raman lines were met within 2.1%, but three were 13 to 15% off."}, "notes": ["Only a few kinds of bond are examined in naming a mode's motion, so it may also stretch others.", "The lines' areas aren't calculated.", "The k-points can move a metal's low modes far: in our tests a denser mesh raised one by half in one metal, and made a large imaginary one real in another.", "The values leave out spin–orbit coupling."], "caution": "Some of these results are doubtful; see the notes after them.", "structure": {"cell": {"a": 3.31, "c": 8.816}, "sites": [["In", "1a", 0, 0, 0], ["Ta", "1d", "1/3", "2/3", 0.5], ["S", "2g", 0, 0, 0.3235]], "relaxed_in": "r²SCAN", "starting_structure": "a calculated one from the Materials Project"}, "values": {"lines_allowed_by_symmetry": 4, "strongest_line_cm-1": null, "strongest_line_percent_of_area": null, "strongest_line_efficiency_1e-9_per_cm_per_sr": null, "total_efficiency_1e-9_per_cm_per_sr": null, "lines": [{"frequency_cm-1": 23, "symmetry": "E′", "kinetic_energy_and_motion": "In 68%, Ta 24%"}, {"frequency_cm-1": 259, "symmetry": "E″", "kinetic_energy_and_motion": "S 100%"}, {"frequency_cm-1": 319, "symmetry": "E′", "kinetic_energy_and_motion": "S 74%, Ta 26%; stretches Ta–S"}, {"frequency_cm-1": 391, "symmetry": "A1′", "kinetic_energy_and_motion": "S 100%; stretches Ta–S"}], "optical_modes_by_where_symmetry_allows_them": {"Raman": "A1′ + E″", "infrared": "2A2″", "Raman and infrared": "2E′"}}, "ground_state": {"method": "r²SCAN", "program": "dft", "energy_above_hull_meV_per_atom": 0, "magnetic_order": "none"}, "notes_on_the_results": {"notes": ["In r²SCAN the crystal has no gap, so any laser would be in resonance.", "A separate calculation of its harmonic spectrum, by frozen waves, found no imaginary mode at its own wavevectors."]}, "run_times": {"this_property": ["r²SCAN DFPT Γ-point phonons with their ground state (4 atoms, 3,200 k-points): 4.0 min on 16 vCPUs (AMD EPYC)."]}}